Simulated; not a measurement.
{"series": "added X (8.9 per nm², or 1 for each (1×1) cell of the unreconstructed face), on bare Al(110)", "what_changes": "the halogen X", "about": "These values are gathered from the members' own records, and the series may have further members that aren't given here. A pair of members is compared in the methods that have both. The methods disagree on it if two put it in opposite orders, each by more than any stated margin, and it's otherwise too close to tell if one is within that margin. Signs are counted likewise. A percentage is null where the mean size is within the margin. Agreement between methods doesn't show that they're right.", "quantities": [{"quantity": "the mean energy of 1/2 X₂(g) → X(surface), in eV", "methods_and_checks": ["r²SCAN+rVV10, on the lowest structures that a search on learned potentials and DFT's relaxations found. A mean or a change counts from the starting surface. RPBE and rev-vdW-DF2 are single points on the r²SCAN+rVV10 structures and lattice, and of those only rev-vdW-DF2 has dispersion. The cell keeps the untreated lattice, so a modified layer can be strained. Energies have no zero-point, thermal or spin–orbit terms, and none is a barrier. Against measurements, r²SCAN+rVV10 overbound atoms on metals by a mean 12% of their bonds (28% for halogens), where RPBE erred by 5%, and its shifts of levels were off by 38%. Both missed our marks."], "members": [{"member": "F", "note": "Back bonds broken in the cell: 14. Added atoms that lie beneath a neighbour: 4. Atoms other than H, N, O, S and halogens that lie over 1.2 Å from the starting places that they best match: 2 Al (up to 5.1 Å; 2 lifted by over 1.5 Å, and at most 2.9). New bonds among the surface's own atoms: 1 Al–Al.", "r²SCAN+rVV10": -4.78, "RPBE": -4.26, "rev-vdW-DF2": -4.55}, {"member": "Cl", "note": "Back bonds broken in the cell: 13. Added atoms that lie beneath a neighbour: 1. Atoms other than H, N, O, S and halogens that lie over 1.2 Å from the starting places that they best match: 2 Al (up to 4.5 Å; 2 lifted by over 1.5 Å, and at most 3.0). New bonds among the surface's own atoms: 1 Al–Al.", "r²SCAN+rVV10": -2.47, "RPBE": -2.01, "rev-vdW-DF2": -2.3}, {"member": "Br", "note": "Back bonds broken in the cell: 7. Added atoms that lie beneath a neighbour: 2. Atoms other than H, N, O, S and halogens that lie over 1.2 Å from the starting places that they best match: 1 Al (up to 5.4 Å; 1 lifted by over 1.5 Å, and at most 3.9).", "r²SCAN+rVV10": -2.07, "RPBE": -1.59, "rev-vdW-DF2": -1.89}, {"member": "I", "note": "Back bonds broken in the cell: 7. Added atoms that lie beneath a neighbour: 2. Atoms other than H, N, O, S and halogens that lie over 1.2 Å from the starting places that they best match: 1 Al (up to 5.9 Å; 1 lifted by over 1.5 Å, and at most 4.4).", "r²SCAN+rVV10": -1.54, "RPBE": -1.01, "rev-vdW-DF2": -1.41}], "agreement": {"margin": 0.03, "all methods": {"on_each_member's_sign": {"agree": 4, "disagree": 0}, "on_each_pair's_order": {"agree": 6, "disagree": 0}}, "RPBE against r²SCAN+rVV10": {"on_each_member's_sign": {"agree": 4, "disagree": 0}, "on_each_pair's_order": {"agree": 6, "disagree": 0}, "mean_difference": 0.498, "mean_absolute_difference_as_percent_of_the_mean_size": 18.3, "mean_absolute_difference_in_changes_between_members_as_percent_of_their_mean_size": 2.5}, "rev-vdW-DF2 against r²SCAN+rVV10": {"on_each_member's_sign": {"agree": 4, "disagree": 0}, "on_each_pair's_order": {"agree": 6, "disagree": 0}, "mean_difference": 0.178, "mean_absolute_difference_as_percent_of_the_mean_size": 6.5, "mean_absolute_difference_in_changes_between_members_as_percent_of_their_mean_size": 3.1}}}, {"quantity": "the change of the work function, in eV", "methods_and_checks": ["r²SCAN+rVV10, on the lowest structures that a search on learned potentials and DFT's relaxations found. A mean or a change counts from the starting surface. RPBE and rev-vdW-DF2 are single points on the r²SCAN+rVV10 structures and lattice, and of those only rev-vdW-DF2 has dispersion. The cell keeps the untreated lattice, so a modified layer can be strained. Energies have no zero-point, thermal or spin–orbit terms, and none is a barrier. Against measurements, r²SCAN+rVV10 overbound atoms on metals by a mean 12% of their bonds (28% for halogens), where RPBE erred by 5%, and its shifts of levels were off by 38%. Both missed our marks. A rebuilt layer's shift of levels depends on the structure that its search ended in, which all the methods share. In 76 such layers a second search moved it by a mean 22% (0.24 eV) in r²SCAN+rVV10, and by up to 2 eV, with a change of sign. It moved 78 plain overlayers' shifts by a mean 4%, and seven of those by 0.05 to 0.5 eV."], "members": [{"member": "F", "r²SCAN+rVV10": 1.36, "RPBE": 1.33, "rev-vdW-DF2": 1.34}, {"member": "Cl", "r²SCAN+rVV10": 1.14, "RPBE": 1.14, "rev-vdW-DF2": 1.13}, {"member": "Br", "r²SCAN+rVV10": 1.36, "RPBE": 1.32, "rev-vdW-DF2": 1.32}, {"member": "I", "r²SCAN+rVV10": 1.18, "RPBE": 1.11, "rev-vdW-DF2": 1.12}], "agreement": {"margin": 0.03, "all methods": {"on_each_member's_sign": {"agree": 4, "disagree": 0}, "on_each_pair's_order": {"agree": 4, "disagree": 0, "too_close_to_tell": 2}}, "RPBE against r²SCAN+rVV10": {"on_each_member's_sign": {"agree": 4, "disagree": 0}, "on_each_pair's_order": {"agree": 4, "disagree": 0, "too_close_to_tell": 2}, "mean_difference": -0.035, "mean_absolute_difference_as_percent_of_the_mean_size": 2.8, "mean_absolute_difference_in_changes_between_members_as_percent_of_their_mean_size": 26.2}, "rev-vdW-DF2 against r²SCAN+rVV10": {"on_each_member's_sign": {"agree": 4, "disagree": 0}, "on_each_pair's_order": {"agree": 4, "disagree": 0, "too_close_to_tell": 2}, "mean_difference": -0.0325, "mean_absolute_difference_as_percent_of_the_mean_size": 2.6, "mean_absolute_difference_in_changes_between_members_as_percent_of_their_mean_size": 20.2}}}, {"quantity": "the energy to take off AlX(g), in eV", "methods_and_checks": ["r²SCAN+rVV10. Each value is one local removal from the lowest structure that a search found, with ligands from within 5 Å. What stays behind was only relaxed, so a value is an upper bound, and can jump by several eV between members with the atom that was within reach and how well its hole heals. All the methods share those structures, so their agreement doesn't make such a jump a trend in etching. None has been checked against a measurement. RPBE and rev-vdW-DF2 are single points on the r²SCAN+rVV10 structures and lattice, and of those only rev-vdW-DF2 has dispersion. The cell keeps the untreated lattice, so a modified layer can be strained. Energies have no zero-point, thermal or spin–orbit terms, and none is a barrier."], "members": [{"member": "F", "note": "Bonds cut: 6 Al–Al and 2 Al–F. It had none of its 1 ligand, and took 1 from other atoms.", "r²SCAN+rVV10": 2.99, "RPBE": 2.04, "rev-vdW-DF2": 2.4}, {"member": "Cl", "note": "Bonds cut: 1 Al–Al and 2 Al–Cl. It had 1 of its 1 ligand already.", "r²SCAN+rVV10": 2.29, "RPBE": 1.32, "rev-vdW-DF2": 1.86}, {"member": "Br", "note": "Bonds cut: 7 Al–Al and 1 Al–Br. It had 1 of its 1 ligand already.", "r²SCAN+rVV10": 2.44, "RPBE": 1.38, "rev-vdW-DF2": 1.84}], "agreement": {"margin": 0.03, "all methods": {"on_each_member's_sign": {"agree": 3, "disagree": 0}, "on_each_pair's_order": {"agree": 2, "disagree": 0, "too_close_to_tell": 1}}, "RPBE against r²SCAN+rVV10": {"on_each_member's_sign": {"agree": 3, "disagree": 0}, "on_each_pair's_order": {"agree": 3, "disagree": 0}, "mean_difference": -0.993, "mean_absolute_difference_as_percent_of_the_mean_size": 38.6, "mean_absolute_difference_in_changes_between_members_as_percent_of_their_mean_size": 15.7}, "rev-vdW-DF2 against r²SCAN+rVV10": {"on_each_member's_sign": {"agree": 3, "disagree": 0}, "on_each_pair's_order": {"agree": 2, "disagree": 0, "too_close_to_tell": 1}, "mean_difference": -0.54, "mean_absolute_difference_as_percent_of_the_mean_size": 21.0, "mean_absolute_difference_in_changes_between_members_as_percent_of_their_mean_size": 24.3}}}, {"quantity": "the energy to take off AlX₃(g), in eV", "methods_and_checks": ["r²SCAN+rVV10. Each value is one local removal from the lowest structure that a search found, with ligands from within 5 Å. What stays behind was only relaxed, so a value is an upper bound, and can jump by several eV between members with the atom that was within reach and how well its hole heals. All the methods share those structures, so their agreement doesn't make such a jump a trend in etching. None has been checked against a measurement. RPBE and rev-vdW-DF2 are single points on the r²SCAN+rVV10 structures and lattice, and of those only rev-vdW-DF2 has dispersion. The cell keeps the untreated lattice, so a modified layer can be strained. Energies have no zero-point, thermal or spin–orbit terms, and none is a barrier."], "members": [{"member": "F", "note": "Bonds cut: 5 Al–F and 1 Al–Al. It had 3 of its 3 ligands, but by the net change it left 1 of those behind, and took 1 from other atoms.", "r²SCAN+rVV10": 2.29, "RPBE": 1.32, "rev-vdW-DF2": 1.88}, {"member": "Cl", "note": "Bonds cut: 1 Al–Al and 2 Al–Cl. It had 3 of its 3 ligands already.", "r²SCAN+rVV10": 1.44, "RPBE": 0.2, "rev-vdW-DF2": 1.28}, {"member": "Br", "note": "Bonds cut: 2 Al–Br. It had 3 of its 3 ligands already.", "r²SCAN+rVV10": 1.28, "RPBE": 0.22, "rev-vdW-DF2": 1.19}, {"member": "I", "note": "Bonds cut: 2 Al–I. It had 3 of its 3 ligands already.", "r²SCAN+rVV10": 1.21, "RPBE": -0.15, "rev-vdW-DF2": 1.14}], "agreement": {"margin": 0.03, "all methods": {"on_each_member's_sign": {"agree": 3, "disagree": 1}, "on_each_pair's_order": {"agree": 5, "disagree": 0, "too_close_to_tell": 1}}, "RPBE against r²SCAN+rVV10": {"on_each_member's_sign": {"agree": 3, "disagree": 1}, "on_each_pair's_order": {"agree": 5, "disagree": 0, "too_close_to_tell": 1}, "mean_difference": -1.16, "mean_absolute_difference_as_percent_of_the_mean_size": 74.4, "mean_absolute_difference_in_changes_between_members_as_percent_of_their_mean_size": 39.7}, "rev-vdW-DF2 against r²SCAN+rVV10": {"on_each_member's_sign": {"agree": 4, "disagree": 0}, "on_each_pair's_order": {"agree": 6, "disagree": 0}, "mean_difference": -0.183, "mean_absolute_difference_as_percent_of_the_mean_size": 11.7, "mean_absolute_difference_in_changes_between_members_as_percent_of_their_mean_size": 32.1}}}, {"quantity": "the energy to take off AlX₂(g), in eV", "methods_and_checks": ["r²SCAN+rVV10. Each value is one local removal from the lowest structure that a search found, with ligands from within 5 Å. What stays behind was only relaxed, so a value is an upper bound, and can jump by several eV between members with the atom that was within reach and how well its hole heals. All the methods share those structures, so their agreement doesn't make such a jump a trend in etching. None has been checked against a measurement. RPBE and rev-vdW-DF2 are single points on the r²SCAN+rVV10 structures and lattice, and of those only rev-vdW-DF2 has dispersion. The cell keeps the untreated lattice, so a modified layer can be strained. Energies have no zero-point, thermal or spin–orbit terms, and none is a barrier."], "members": [{"member": "Cl", "note": "Bonds cut: 1 Al–Al and 2 Al–Cl. It had 2 of its 2 ligands already.", "r²SCAN+rVV10": 2.56, "RPBE": 1.52, "rev-vdW-DF2": 2.37}, {"member": "Br", "note": "Bonds cut: 2 Al–Br. It had 2 of its 2 ligands already.", "r²SCAN+rVV10": 2.39, "RPBE": 1.64, "rev-vdW-DF2": 2.21}, {"member": "I", "note": "Bonds cut: 2 Al–I. It had 2 of its 2 ligands already.", "r²SCAN+rVV10": 2.24, "RPBE": 1.38, "rev-vdW-DF2": 2.09}], "agreement": {"margin": 0.03, "all methods": {"on_each_member's_sign": {"agree": 3, "disagree": 0}, "on_each_pair's_order": {"agree": 2, "disagree": 1}}, "RPBE against r²SCAN+rVV10": {"on_each_member's_sign": {"agree": 3, "disagree": 0}, "on_each_pair's_order": {"agree": 2, "disagree": 1}, "mean_difference": -0.883, "mean_absolute_difference_as_percent_of_the_mean_size": 36.9, "mean_absolute_difference_in_changes_between_members_as_percent_of_their_mean_size": 90.6}, "rev-vdW-DF2 against r²SCAN+rVV10": {"on_each_member's_sign": {"agree": 3, "disagree": 0}, "on_each_pair's_order": {"agree": 3, "disagree": 0}, "mean_difference": -0.173, "mean_absolute_difference_as_percent_of_the_mean_size": 7.2, "mean_absolute_difference_in_changes_between_members_as_percent_of_their_mean_size": 12.5}}}]}